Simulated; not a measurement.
{"formula": "Ag2VBr6", "space_group": "C2/c", "property": "relaxed structure and formation energy", "method": {"name": "r²SCAN+U+rVV10 (U = 1 eV on V)", "program": "dft", "known_error": "On oxides and halides with a U in our tests, it missed measured formation enthalpies by 0.03 eV per atom and volumes by 2% on average. Its competing phases and elements may have used any of our builds. Put on one zero, their energies agreed within 0.13 meV per atom in nine of ten, but about one magnetic run in fifty ended in another state."}, "notes": ["A learned potential took the relaxation's first steps, and DFT finished it. No distortion of lower symmetry was looked for, except any that an order of spins or orbitals brings, so the crystal may be unstable against one.", "The hull is built from a list of measured and predicted phases of these elements, in the same method. Most of those were relaxed by a learned potential and then loosely by DFT, which in a few left the potential's cell as it was.", "The energies of the metals with a U, and of O₂, F₂ and Cl₂, each have a shift that is fitted to measured formation enthalpies.", "A label such as Br1 counts that element's sites, in the structure's order.", "The formation energy is relative to fcc Ag, V's fitted energy and solid Br₂.", "Our list of phases has no other structure of this formula, so none was compared.", "In our tests on five chlorides and bromides, the gap in r²SCAN with a U was up to 1.5 eV too narrow.", "r²SCAN+U+rVV10 can choose the wrong magnetic order, or give one to a crystal that really has none.", "A U can give moments to a compound with one d electron that really has none, as it does the metal SrVO₃, and VO₂, whose ions really pair."], "caution": "Some of these results are doubtful; see the notes after them.", "values": {"formation_energy_eV_per_atom": -0.532, "energy_above_hull_meV_per_atom": 140, "band_gap_eV": 0.51, "gap_is_direct": false, "least_direct_gap_eV": 0.56, "density_g_per_cm3": 4.3, "volume_Å3_per_atom": 32.03, "magnetic_order": "ferromagnetic", "kind_of_order_is_decided_in_this_method": false, "net_moment_μB_per_formula_unit": 1.0, "dimensions_of_bonding": 1, "is_polar": false, "nearest_neighbours_Å": {"V–Br": 2.29, "Ag–Br": 2.49}, "neighbours": {"Ag": "5 Br (2 at 2.49 to 2.50, 1 at 3.00 and 2 at 3.41 to 3.52 Å, the nearest two 167° apart) and 2 Ag at 3.33 Å [1 more Br at 3.71 Å]", "V": "4 Br (2 at 2.29 and 2 at 2.32 Å) [VBr₄ tetrahedron, angles 102 to 118°]", "Br1": "1 V at 2.29 Å and 1 Ag at 3.52 Å (V–Br–Ag 105°)", "Br2": "1 V at 2.32 Å and 2 Ag at 3.00 and 3.41 Å", "Br3": "2 Ag at 2.49 and 2.50 Å (84° apart)"}, "lowest_mixture_of_other_formulas": [{"formula": "Ag3Br4", "space_group": "C2/m", "share_of_atoms": 0.518, "formation_energy_eV_per_atom": -0.397, "structure_is_by_analogy": true}, {"formula": "VBr3", "space_group": "P-1", "share_of_atoms": 0.444, "formation_energy_eV_per_atom": -1.048, "structure_is_by_analogy": true}, {"formula": "Br2", "share_of_atoms": 0.037}], "energy_above_that_mixture_meV_per_atom": 140}, "structure": {"cell": {"a": 15.583, "b": 11.98, "c": 6.641, "beta": 111.54}, "sites": [["Ag", "8f", 0.2139, 0.0109, 0.439], ["V", "4e", 0, 0.3036, 0.25], ["Br", "8f", 0.0715, 0.2053, 0.5632], ["Br", "8f", 0.1082, 0.425, 0.207], ["Br", "8f", 0.2002, 0.154, 0.1559]], "relaxed_in": "r²SCAN+U+rVV10 (U = 1 eV on V)", "before_relaxation": {"source": "a calculated one from the Alexandria database", "space_group": "C2/c", "cell": {"a": 18.294, "b": 13.548, "c": 6.298, "beta": 109.6}, "sites": [["Ag", "8f", 0.2299, 0.0018, 0.4444], ["V", "4e", 0, 0.291, 0.25], ["Br", "8f", 0.0662, 0.1939, 0.5519], ["Br", "8f", 0.0854, 0.3901, 0.1495], ["Br", "8f", 0.2272, 0.1431, 0.1871]]}}, "notes_on_the_results": {"notes": ["Another state ties with parallel spins, which are shown by convention.", "The crystal's relaxation moved far from the starting structure.", "Through its 5 Br, Ag shares edges with 2 Ag, and corners with 3 V. Through its 4 Br, V shares corners with 6 Ag.", "The strongest bonds, judged by their lengths, form chains, and the shortest contact between those is Ag–Br at 3.52 Å.", "The magnetic order is undecided, since the lowest states are too close to rank with confidence.", "Occupations of the d shells' natural orbitals, out of 1 for each spin, with U = 1 eV on V: V, majority 0.99, 0.41, 0.36, 0.35, 0.31 and minority 0.28, 0.27, 0.26, 0.18, 0.12.", "The electrons with a U may settle in several states, and this is the lowest that a search found in this cell.", "The band gap is indirect, from a point near k = (0.75, 0, −0.19) to Γ. Both edges of the gap belong to the majority spin. The least direct gap within one spin lies at a point near k = (0.37, 0, −0.09). Here k is in the reciprocal axes of the conventional cell."]}, "run_times": {"relaxation_and_ground_state": ["The learned potential PET-OMat, first guess at the structure, which DFT may not use (18 atoms): 9 s on 4 vCPUs (Intel Xeon).", "r²SCAN+U+rVV10 single point, 23 runs: from 11 s (18 atoms, 36 k-points, light settings) to 79 s (36 atoms, 24 k-points, spin-polarised, light settings) on 16 vCPUs (Intel Xeon), summing to 16 min.", "r²SCAN+U+rVV10 single point, 2 runs (18 atoms, 12 k-points, spin-polarised, light settings): 24 to 29 s each on 4 vCPUs (Intel Xeon).", "r²SCAN+U+rVV10 search for the lowest filling of the orbitals, 2 runs (18 atoms, spin-polarised, light settings): 49 s (9 k-points) and 8.8 min (3 k-points) on 4 vCPUs (Intel Xeon).", "r²SCAN+U+rVV10 relaxation, 5 runs (spin-polarised): from 29 s (18 atoms, 36 k-points, 2 steps) to 2.5 min (18 atoms, 24 k-points, 17 steps) on 16 vCPUs (Intel Xeon), summing to 5.4 min.", "r²SCAN+U+rVV10 single point with band energies, 3 runs (18 atoms, 80 k-points, spin-polarised): from 32 s (bands at 34 k-points) to 59 s (bands at 88 k-points) on 16 vCPUs (Intel Xeon), summing to 2.2 min.", "Together these used 7.0 vCPU-hours."]}}